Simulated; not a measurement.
{"formula": "TiV6Mn2", "space_group": "C2/m", "property": "magnetic ground state among collinear orders", "method": {"name": "r²SCAN", "program": "dft", "known_error": "On metals of V to Ni other than oxides and halides in our tests, it told rightly whether a magnet has a net moment or is an antiferromagnet in 82 of 96, made strong magnets' net moments 14% too large on average, and gave moments to 13 of 22 that have no magnetic order. Its competing phases and elements may have used any of our builds. Put on one zero, their energies agreed within 0.13 meV per atom in nine of ten, but about one magnetic run in fifty ended in another state."}, "values": {"magnetic_order": "none", "kind_of_order_is_decided_in_this_method": true, "net_moment_μB_per_formula_unit": 0.0}, "structure": {"cell": {"a": 9.488, "b": 2.915, "c": 8.943, "beta": 110.84}, "sites": [["Ti", "2a", 0, 0, 0], ["V", "4i", 0.006, 0, 0.3291], ["V", "4i", 0.3222, 0, 0.1169], ["V", "4i", 0.3299, 0, 0.4364], ["Mn", "4i", 0.3314, 0, 0.7709]], "relaxed_in": "r²SCAN", "starting_structure": "a calculated one from the Alexandria database"}, "ground_state": {"method": "r²SCAN", "program": "dft", "energy_above_hull_meV_per_atom": 38}, "notes_on_the_results": {"notes": ["No lower state came from starting with parallel or opposed spins."]}}